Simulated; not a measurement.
{"formula": "Ag3SeO3F3", "space_group": "R3", "property": "Seebeck coefficient against doping and temperature", "of": {"carriers": "electrons"}, "method": {"name": "Boltzmann equation at a constant relaxation time, on HSE06's bands with spin–orbit coupling, as our own script fitted them to its levels and r²SCAN's", "program": "The DFT code and BoltzTraP2 26.3.1", "known_error": "In our tests on five undoped semimetals at 300 K, it had the wrong sign in two, and missed the measured coefficients by 8 to 79 μV/K, while it gave another, Fe₂VAl, a false gap of about 1 eV. In later tests with the DFT code on ScAs and WSi₂, whose bands overlap by over 1 eV, it had the right signs, and missed their small coefficients by up to 7 μV/K. In our tests on 16 doped crystals with gaps under 1 eV in r²SCAN, it missed 66 measured coefficients by 20 μV/K in the median, and nine in ten by under 70."}, "notes": ["BoltzTraP2 interpolated the bands from 232 k-points that symmetry leaves distinct, and misses further points near the edges by about 2 meV.", "Each mass is that of one parabolic band with as many electrons and the same conductivity or Seebeck coefficient. Those are of the electrons alone, and count the undoped crystal's own among them.", "The values without an axis are for grains of all orientations side by side.", "While one sign of carrier conducts, the coefficient depends on how the relaxation time changes with energy, and not on its length. The second set of values has scattering in proportion to the density of states, which in doped crystals missed measurements by more, nearly always falling short, and sometimes had the wrong sign.", "The highest power factor is sought among the dopings of 10¹⁷ to 10²¹ per cm³ that give the coefficient the carriers' own sign, and leave the Fermi level within 0.5 eV of the gap.", "Doping only moves the Fermi level in the static crystal's bands, which is crude at 10²¹ per cm³. Phonon drag and polarons are left out, and whether the crystal can be so doped or so heated isn't calculated.", "The remaining notes are on the crystal's structure and ground state.", "r²SCAN puts Cu's and Ag's filled d levels too high, so such a compound's gap is typically 0.8 to 1.5 eV too narrow, and can close."], "caution": "Some of these results are doubtful; see the notes after them.", "values": {"net_doping_per_cm3": [1e+18, 1e+19, 1e+20, 1e+21], "seebeck_coefficient_microvolt_per_K": {"300 K": [-374, -184, -59, null], "600 K": [-464, -270, -110, null], "900 K": [-469, -326, -151, null]}, "seebeck_coefficient_with_scattering_by_density_of_states_microvolt_per_K": {"300 K": [-327, -143, -32, null], "600 K": [-411, -218, -68, null], "900 K": [-431, -269, -100, null]}, "seebeck_coefficient_by_axis_microvolt_per_K": {"a": {"300 K": [-375, -185, -59, null], "600 K": [-464, -270, -109, null], "900 K": [-459, -324, -149, null]}, "c": {"300 K": [-372, -183, -58, null], "600 K": [-465, -271, -111, null], "900 K": [-489, -328, -153, null]}}, "conductivity_over_relaxation_time_1e18_per_ohm_m_s": {"300 K": [0.07, 0.69, 5.9, null], "600 K": [0.065, 0.64, 5.8, null], "900 K": [0.091, 0.61, 5.7, null]}, "conductivity_over_relaxation_time_by_axis_1e18_per_ohm_m_s": {"a": {"300 K": [0.07, 0.7, 5.9, null], "600 K": [0.066, 0.65, 5.8, null], "900 K": [0.092, 0.61, 5.7, null]}, "c": {"300 K": [0.07, 0.69, 5.9, null], "600 K": [0.065, 0.64, 5.8, null], "900 K": [0.09, 0.61, 5.7, null]}}, "undoped_seebeck_coefficient_microvolt_per_K": {"600 K": -686, "900 K": -477}, "undoped_seebeck_coefficient_with_scattering_by_density_of_states_microvolt_per_K": {"600 K": -741, "900 K": -479}, "undoped_seebeck_coefficient_by_axis_microvolt_per_K": {"a": {"600 K": -640, "900 K": -451}, "c": {"600 K": -789, "900 K": -534}}, "undoped_conductivity_over_relaxation_time_1e18_per_ohm_m_s": {"600 K": 0.0015, "900 K": 0.053}, "undoped_conductivity_over_relaxation_time_by_axis_1e18_per_ohm_m_s": {"a": {"600 K": 0.0015, "900 K": 0.055}, "c": {"600 K": 0.0014, "900 K": 0.051}}, "undoped_carriers_of_each_sign_per_cm3": {"600 K": 2.1e+16, "900 K": 8.4e+17}, "fermi_level_above_the_conduction_band_bottom_eV": {"300 K": [-0.05, 0.02, 0.18, null], "600 K": [-0.15, -0.03, 0.17, null], "900 K": [-0.25, -0.09, 0.14, null]}, "conductivity_mass_in_electron_masses": {"300 K": [0.4, 0.41, 0.48, null], "600 K": [0.43, 0.44, 0.48, null], "900 K": [0.46, 0.46, 0.5, null]}, "seebeck_mass_in_electron_masses": {"300 K": [0.39, 0.39, 0.43, null], "600 K": [0.4, 0.4, 0.43, null], "900 K": [0.42, 0.42, 0.44, null]}, "highest_power_factor_over_relaxation_time_1e10_W_per_m_K2_s": {"300 K": 2.5, "600 K": 7.1, "900 K": 13}, "doping_at_that_power_factor_per_cm3": {"300 K": 2e+19, "600 K": 9e+19, "900 K": 1e+20}, "seebeck_coefficient_at_that_power_factor_microvolt_per_K": {"300 K": -142, "600 K": -116, "900 K": -131}, "gap_of_these_bands_eV": 0.95}, "structure": {"cell": {"a": 5.77, "c": 13.779}, "sites": [["Ag", "3a", 0, 0, 0], ["Ag", "3a", 0, 0, 0.2228], ["Ag", "3a", 0, 0, 0.4752], ["Se", "3a", 0, 0, 0.746], ["O", "9b", 0.0413, 0.2844, 0.7965], ["F", "9b", 0.1019, 0.7067, 0.3092]], "relaxed_in": "r²SCAN", "starting_structure": "a calculated one from the Open Quantum Materials Database"}, "ground_state": {"method": "r²SCAN", "program": "dft", "energy_above_hull_meV_per_atom": 86, "magnetic_order": "none"}, "notes_on_the_results": {"notes": ["The bands are r²SCAN's, corrected by a fit to HSE06's own levels at 54 k-points. Near the edges the fit misses a point that is left out of it by about 13 meV, on average.", "The bands have a gap of 0.95 eV, against an overlap of 0.06 eV in r²SCAN with spin–orbit coupling. HSE06 was made self-consistent on a thin k-mesh, which can widen a narrow gap by about 0.05 eV.", "Within 0.3 eV of their bottom, the conduction bands have minima at Γ (one valley).", "If the real crystal has a gap, even HSE06 may leave it too narrow or closed, since the structure was relaxed without one, which can move the bonds that set it.", "The undoped crystal's own electrons and holes change the coefficient by 10 μV/K or more up to 10¹⁸ per cm³ at 900 K, and the second set's often at heavier doping and lower temperature too. Those values hang on the gap, and on giving electrons and holes the same relaxation time.", "The undoped values hang on the gap, and the coefficient above all on the assumption that electrons and holes have the same relaxation time. At 600 K they hold only for a perfect crystal, since a real one's defects can outnumber so few carriers. At 600 K the coefficient can be tens of μV/K off, since the sums count no state over 18 kT from the Fermi level. At 300 K the gap is too wide for the sums to give them.", "A null Seebeck coefficient at one doping is where the Fermi level would lie over 0.5 eV beyond the gap, which wasn't calculated."]}, "run_times": {"this_property": ["r²SCAN+SOC single point with band energies, 7 runs (10 atoms, 432 k-points): from 27 s (bands at 6 k-points) to 73 s (bands at 39 k-points) on 16 vCPUs (Intel Xeon), summing to 5.4 min.", "Gaussian-process model of a hybrid's correction to the bands, 4 runs: 3 to 7 s each on 4 vCPUs (Intel Xeon), summing to 17 s.", "HSE06+SOC single point with band energies, 3 runs (10 atoms, 3×3×3 k-mesh, light settings): from 74 s (bands at 18 k-points) to 2.9 min (bands at 15 k-points) on 16 vCPUs, summing to 6.2 min.", "BoltzTraP2, band interpolation and Boltzmann transport (10 atoms, 20 bands, 232 irreducible k-points): 56 s on 4 vCPUs (Intel Xeon).", "BoltzTraP2, band interpolation and search for valleys (10 atoms, 20 bands, 232 irreducible k-points): 29 s on 4 vCPUs (Intel Xeon).", "Together these used 3.2 vCPU-hours."]}}